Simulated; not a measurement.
{"formula": "ZrNbSi", "space_group": "Pnma", "property": "plasma frequency and Fermi velocity", "method": {"name": "r²SCAN", "program": "The DFT code and BoltzTraP2 26.3.1", "known_error": "In our tests on 28 metals, its plasma frequencies missed the measured ones by 13% in the median and were mostly too high, most of all in the magnets Fe and FeSn, at 1.7 and 2.6 times the measured."}, "notes": ["BoltzTraP2 interpolated the bands from 430 irreducible k-points. The sums over the Fermi surface are at 300 K, without spin–orbit coupling. The plasma frequency is Drude's, unscreened. All electrons are taken to have one mean free path λ, which isn't calculated. Correlations that make electrons heavier are left out."], "values": {"plasma_frequency_eV": 3.03, "rms_fermi_velocity_1e5_m_per_s": 3.31, "resistivity_times_mean_free_path_1e-16_ohm_m2": 19.2, "lowest_plasma_frequency_eV": 2.55, "highest_plasma_frequency_eV": 3.68, "resistivity_times_mean_free_path_along_best_axis_1e-16_ohm_m2": 13.0, "resistivity_times_mean_free_path_along_worst_axis_1e-16_ohm_m2": 27.5}, "structure": {"cell": {"a": 7.007, "b": 3.639, "c": 8.498}, "sites": [["Zr", "4c", 0.0461, 0.25, 0.1667], ["Nb", "4c", 0.1305, 0.25, 0.5589], ["Si", "4c", 0.2516, 0.25, 0.8605]], "relaxed_in": "r²SCAN", "starting_structure": "a calculated one from the Open Quantum Materials Database"}, "ground_state": {"method": "r²SCAN", "program": "dft", "energy_above_hull_meV_per_atom": 0, "magnetic_order": "none"}, "notes_on_the_results": {"notes": ["The plasma frequency is 3.68 eV along b, 2.72 along a and 2.55 along c, with a root mean square of 3.03. On their own k-mesh, these sums have 0.58 states per eV and atom at the Fermi level.", "The resistivity times λ is 13.0 × 10⁻¹⁶ Ω m² along b, 23.1 along a and 27.5 along c, with a harmonic mean of 19.2."]}, "run_times": {"this_property": ["r²SCAN single point with band energies, 5 runs (12 atoms, 216 k-points): from 10 s (bands at 75 k-points) to 18 s (bands at 430 k-points) on 16 vCPUs (AMD EPYC), summing to 72 s.", "BoltzTraP2, band interpolation and Boltzmann transport, 3 runs (12 atoms, 8 bands): from 4 s (75 irreducible k-points) to 5 s (430 irreducible k-points) on 4 vCPUs (AMD EPYC), summing to 14 s.", "Together these used 20 vCPU-minutes."]}}